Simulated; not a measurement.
{"formula": "Cs3AsO4", "space_group": "Pnma", "property": "phonon spectrum", "method": {"name": "harmonic phonons by finite displacements in r²SCAN", "program": "The DFT code for the forces and phonopy 4.13 for the interpolation, with our own scripts for the force constants and sums", "known_error": "In our tests of r²SCAN on insulators without moments, the highest optical frequency at Γ, without any longitudinal shift, was typically 1.3% from the measured one (91 crystals) and the entropy at 298 K 1.2% (62), with nine in ten within about 6 and 4%, but one soft polar mode was 30% too low."}, "notes": ["The force constants are from frozen waves at 8 distinct wavevectors, on a superlattice that is at least 13 Å across.", "The LO–TO splitting is from Born charges and ε∞ found by perturbation theory with r²SCAN.", "The optical frequencies at Γ are without the shift of the longitudinal modes.", "The sums over the modes are given whether or not the crystal survives to each temperature, and leave out anharmonicity and thermal expansion.", "An instability between the calculated wavevectors could be missed, as could a weak one to a uniform strain.", "The Debye temperature is that of a Debye spectrum with the same mean frequency, and can lie far from the usual one, which rests on the sound waves.", "The dispersion's lines are in the reciprocal axes of the conventional cell, and run from Γ up to the wave that doubles the primitive cell. A point with * is interpolated, which is least sure for the lowest branches, and can make a real mode imaginary. At ζ = 0 the longitudinal modes have their shift for that direction. Only the lowest and the highest modes are listed, and … stands for the rest.", "Wavevectors q are in the reciprocal axes of the conventional cell.", "The remaining notes are on the crystal's structure and ground state.", "The gap in r²SCAN is typically 20 to 30% too narrow, by our tests."], "values": {"has_imaginary_modes": false, "highest_frequency_cm-1": 816, "optical_frequencies_at_gamma_cm-1": [29, 36, 39, 40, 40, 42, 47, 48, 48, 49, 50, 51, 54, 55, 58, 58, 62, 64, 65, 66, 66, 67, 69, 70, 70, 72, 72, 72, 72, 75, 75, 77, 79, 81, 83, 85, 89, 93, 101, 103, 104, 107, 109, 112, 113, 113, 118, 120, 121, 122, 123, 126, 131, 134, 134, 136, 137, 300, 304, 306, 307, 307, 317, 319, 322, 373, 374, 375, 376, 377, 379, 384, 384, 386, 393, 397, 406, 760, 761, 769, 769, 773, 778, 778, 782, 782, 784, 784, 784, 787, 789, 795, 798], "highest_longitudinal_frequency_at_gamma_cm-1": 816, "frequencies_at_zone_boundary_cm-1": {"q = (1/2, 0, 0)": [22, 22, 23, 23, 33, 33, 39, 39, 46, 46, 46, 46, 51, 51, 51, 51, 56, 56, 59, 59, 63, 63, 64, 64, 68, 68, 69, 69, 73, 73, 74, 74, 75, 75, 78, 78, 85, 85, 92, 92, 99, 99, 103, 103, 110, 110, 112, 112, 116, 116, 118, 118, 124, 124, 132, 132, 135, 135, 150, 150, 301, 301, 311, 311, 313, 313, 315, 315, 375, 375, 376, 376, 379, 379, 388, 388, 399, 399, 399, 399, 764, 764, 771, 771, 779, 779, 780, 780, 784, 784, 785, 785, 794, 794, 800, 800], "q = (0, 0, 1/2)": [26, 26, 30, 30, 35, 35, 38, 38, 43, 43, 49, 49, 50, 50, 53, 53, 58, 58, 60, 60, 61, 61, 62, 62, 66, 66, 67, 67, 71, 71, 76, 76, 76, 76, 79, 79, 87, 87, 89, 89, 94, 94, 107, 107, 111, 111, 113, 113, 117, 117, 123, 123, 125, 125, 127, 127, 129, 129, 136, 136, 300, 300, 307, 307, 307, 307, 318, 318, 374, 374, 378, 378, 381, 381, 395, 395, 395, 395, 399, 399, 765, 765, 768, 768, 777, 777, 778, 778, 784, 784, 788, 788, 788, 788, 799, 799], "q = (1/2, 0, 1/2)": [27, 27, 28, 28, 39, 39, 40, 40, 44, 44, 44, 44, 48, 48, 50, 50, 58, 58, 59, 59, 60, 60, 69, 69, 69, 69, 70, 70, 70, 70, 76, 76, 77, 77, 78, 78, 82, 82, 87, 87, 98, 98, 105, 105, 113, 113, 113, 113, 117, 117, 121, 121, 125, 125, 128, 128, 131, 131, 133, 133, 302, 302, 304, 304, 312, 312, 312, 312, 375, 375, 377, 377, 382, 382, 395, 395, 396, 396, 398, 398, 765, 765, 767, 767, 778, 778, 779, 779, 783, 783, 787, 787, 788, 788, 799, 799], "q = (1/2, 1/2, 0)": [30, 30, 30, 30, 37, 37, 37, 37, 43, 43, 43, 43, 55, 55, 55, 55, 60, 60, 60, 60, 65, 65, 65, 65, 70, 70, 70, 70, 73, 73, 73, 73, 82, 82, 82, 82, 85, 85, 85, 85, 99, 99, 99, 99, 111, 111, 111, 111, 121, 121, 121, 121, 128, 128, 128, 128, 140, 140, 140, 140, 305, 305, 305, 305, 317, 317, 317, 317, 376, 376, 376, 376, 381, 381, 381, 381, 400, 400, 400, 400, 766, 766, 766, 766, 773, 773, 773, 773, 783, 783, 783, 783, 806, 806, 806, 806], "q = (0, 1/2, 0)": [30, 30, 31, 31, 34, 34, 43, 43, 46, 46, 46, 46, 48, 48, 50, 50, 55, 55, 62, 62, 62, 62, 66, 66, 67, 67, 72, 72, 74, 74, 74, 74, 77, 77, 80, 80, 89, 89, 90, 90, 99, 99, 100, 100, 107, 107, 116, 116, 118, 118, 122, 122, 126, 126, 130, 130, 135, 135, 146, 146, 302, 302, 307, 307, 311, 311, 324, 324, 374, 374, 377, 377, 379, 379, 379, 379, 397, 397, 406, 406, 760, 760, 771, 771, 771, 771, 774, 774, 783, 783, 783, 783, 804, 804, 810, 810], "q = (0, 1/2, 1/2)": [32, 32, 35, 35, 38, 38, 40, 40, 43, 43, 47, 47, 48, 48, 50, 50, 53, 53, 54, 54, 59, 59, 63, 63, 72, 72, 72, 72, 77, 77, 78, 78, 82, 82, 87, 87, 89, 89, 90, 90, 97, 97, 103, 103, 110, 110, 114, 114, 116, 116, 120, 120, 124, 124, 128, 128, 131, 131, 134, 134, 299, 299, 305, 305, 307, 307, 318, 318, 374, 374, 377, 377, 386, 386, 388, 388, 390, 390, 406, 406, 766, 766, 767, 767, 775, 775, 775, 775, 784, 784, 785, 785, 791, 791, 805, 805], "q = (1/2, 1/2, 1/2)": [36, 36, 36, 36, 39, 39, 39, 39, 42, 42, 42, 42, 48, 48, 48, 48, 56, 56, 56, 56, 62, 62, 62, 62, 71, 71, 71, 71, 75, 75, 75, 75, 85, 85, 85, 85, 93, 93, 93, 93, 99, 99, 99, 99, 115, 115, 115, 115, 117, 117, 117, 117, 125, 125, 125, 125, 132, 132, 132, 132, 302, 302, 302, 302, 312, 312, 312, 312, 376, 376, 376, 376, 385, 385, 385, 385, 399, 399, 399, 399, 766, 766, 766, 766, 775, 775, 775, 775, 784, 784, 784, 784, 799, 799, 799, 799]}, "dispersion_cm-1": {"(ζ, 0, 0)": {"ζ = 0": [0, 0, 0, 29, 36, 39, 40, 40, 42, 47, 48, 49, 49, 50, 51, 54, 55, "…", 787, 789, 795, 798, 802], "ζ = 1/4*": [11, 12, 21, 29, 32, 35, 36, 42, 42, 46, 49, 49, 50, 50, 51, 54, 54, "…", 787, 790, 797, 797, 802], "ζ = 1/2": [22, 22, 23, 23, 33, 33, 39, 39, 46, 46, 46, 46, 51, 51, 51, 51, 56, 56, 59, 59, 63, 63, 63, 63, 68, 68, 69, 69, 73, 73, "…", 780, 780, 784, 784, 785, 785, 794, 794, 800, 800]}, "(0, ζ, 0)": {"ζ = 0": [0, 0, 0, 29, 36, 39, 40, 40, 42, 47, 48, 49, 49, 50, 51, 54, 55, "…", 787, 789, 795, 798, 816], "ζ = 1/4*": [16, 17, 27, 31, 37, 39, 40, 40, 42, 45, 46, 48, 50, 50, 52, 52, "…", 784, 784, 798, 801, 803, 815], "ζ = 1/2": [30, 30, 31, 31, 34, 34, 43, 43, 46, 46, 46, 46, 48, 48, 50, 50, 55, 55, 62, 62, 62, 62, 66, 66, 67, 67, 72, 72, 74, 74, "…", 774, 774, 783, 783, 783, 783, 804, 804, 810, 810]}, "(0, 0, ζ)": {"ζ = 0": [0, 0, 0, 29, 36, 39, 40, 40, 42, 47, 48, 49, 49, 50, 51, 54, 55, "…", 785, 787, 795, 798, 810], "ζ = 1/4*": [20, 22, 28, 30, 36, 37, 37, 39, 41, 44, 45, 45, 47, 49, 51, 57, "…", 787, 788, 794, 797, 806], "ζ = 1/2": [26, 26, 30, 30, 35, 35, 38, 38, 43, 43, 49, 49, 50, 50, 53, 53, 58, 58, 60, 60, 61, 61, 62, 62, 66, 66, 67, 67, 71, 71, "…", 778, 778, 784, 784, 788, 788, 788, 788, 799, 799]}}, "density_of_states": {"bin_width_cm-1": 50, "percent_of_modes": [14, 30, 19, 0, 0, 0, 8, 11, 2, 0, 0, 0, 0, 0, 0, 14, 2]}, "mean_frequency_cm-1": 254, "mean_frequency_by_element_cm-1": {"Cs": 64, "As": 312, "O": 381}, "debye_temperature_of_the_mean_frequency_K": 487, "widest_gap_cm-1": 352, "branch_groups": [{"branches": 60, "range_cm-1": [0, 157], "kinetic_energy_percent": {"Cs": 60, "O": 29, "As": 11}}, {"branches": 8, "range_cm-1": [299, 324], "kinetic_energy_percent": {"O": 99}}, {"branches": 12, "range_cm-1": [373, 408], "kinetic_energy_percent": {"O": 77, "As": 23}}, {"branches": 16, "range_cm-1": [760, 816], "kinetic_energy_percent": {"O": 84, "As": 16}}], "zero_point_energy_meV_per_atom": 47.2, "vibrational_free_energy_meV_per_atom": {"50 K": 46, "100 K": 40, "200 K": 16, "298 K": -16, "600 K": -155, "1000 K": -395}, "vibrational_entropy_J_per_K_mol_atoms": {"50 K": 7.5, "100 K": 16.2, "200 K": 27.8, "298 K": 35.7, "600 K": 51.3, "1000 K": 63.6}, "isochoric_heat_capacity_J_per_K_mol_atoms": {"50 K": 10.3, "100 K": 14.7, "200 K": 18.7, "298 K": 20.9, "600 K": 23.6, "1000 K": 24.4}, "isochoric_specific_heat_at_298_K_J_per_g_K": 0.311, "mean_on_site_force_constant_N_per_m": {"Cs": 38, "As": 760, "O": 207}, "rms_displacement_along_one_axis_at_298_K_Å": {"Cs": 0.15, "As": 0.111, "O": 0.169}, "rms_displacement_along_one_axis_at_0_K_Å": {"Cs": 0.048, "As": 0.042, "O": 0.076}, "rms_displacement_by_axis_at_298_K_Å": {"Cs": {"a": 0.148, "b": 0.15, "c": 0.152}, "As": {"a": 0.112, "b": 0.11, "c": 0.111}, "O": {"a": 0.159, "b": 0.171, "c": 0.178}}}, "measured": ["Measured on Cs3AsO4 (phase not stated): standard entropy 283.59 J/(mol K) (298.15 K).", "Measured on Cs3AsO4 (phase not stated): standard entropy 283.59 J/(mol K), or 35.449 J/(K·mol of atoms) (298.15 K).", "Measured on Cs3AsO4 (phase not stated): standard entropy 35.449 J/(K·mol of atoms) (298.15 K)."], "structure": {"cell": {"a": 12.536, "b": 9.062, "c": 6.63}, "sites": [["Cs", "4c", 0.0755, 0.25, 0.1423], ["Cs", "8d", 0.1451, 0.0071, 0.6882], ["As", "4c", 0.3871, 0.25, 0.7738], ["O", "4c", 0.2713, 0.25, 0.909], ["O", "4c", 0.4909, 0.25, 0.9404], ["O", "8d", 0.1069, 0.5953, 0.1291]], "relaxed_in": "r²SCAN", "starting_structure": "a measured one from the Crystallography Open Database"}, "ground_state": {"method": "r²SCAN", "program": "dft", "energy_above_hull_meV_per_atom": 0, "magnetic_order": "none"}, "notes_on_the_results": {"notes": ["The zone's boundary is listed only where a wave doubles the cell. The softest mode there has 76% of its kinetic energy on Cs, 13% on As and 11% on O, and moves the atoms mostly along c."]}, "run_times": {"this_property": ["r²SCAN single point (32 atoms, 16 k-points): 38 s on 4 vCPUs (AMD EPYC).", "r²SCAN single point, 118 runs: from 10 s (32 atoms, 16 k-points) to 32 s (64 atoms, 8 k-points) on 16 vCPUs (AMD EPYC), summing to 43 min.", "r²SCAN DFPT permittivity and Born charges with their ground state (32 atoms, 12 k-points, further k-points of its own for the field's response): 32 s on 16 vCPUs (AMD EPYC).", "phonopy, phonon spectrum and thermal properties from given force constants (32 atoms): 5 s on 4 vCPUs (AMD EPYC).", "phonopy, phonon density of states from given force constants (32 atoms): 2 s on 4 vCPUs (AMD EPYC).", "phonopy, phonon dispersion from given force constants (32 atoms): 2 s on 4 vCPUs (AMD EPYC).", "Together these used 12 vCPU-hours."]}}